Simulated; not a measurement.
{"formula": "SrCu", "space_group": "P6_3/mmc", "property": "orbital make-up of the electronic states", "method": {"name": "r²SCAN+rVV10, with Löwdin's projections of the states", "program": "our DFT code", "known_error": "In our tests on 61 crystals, our DFT code and VASP agreed within 0.05 eV on a centre and 1 point on a share nine times in ten, but another choice of orbitals often changes a share by 10 to 60% of itself, and typically moves a centre by 0.1 eV, or by 0.3 for an early metal's d and 0.7 for a metal's p."}, "notes": ["Our DFT code projects the states on free atoms' orbitals, made orthogonal by Löwdin's method, and our own script averages over energy, so counts and shares are approximate.", "A shell's centre is the mean energy of the middle 80% of its filled states, over all its element's atoms, and its marks are the means around their 10% and 90% points. Its count includes its share of the bonds, so a formally empty shell has one too.", "Energies are from the Fermi level, and states are counted down to −12 eV. A shell may have gaps between its marks, so its centre is a mean and needn't be a level. Weight in a distant band can pull a mark far out, and the centre too.", "Densities of states are of both spins, and are converged to about 5%, except beside narrow peaks and in dips. Those at the Fermi level are averaged over about 0.1 eV, so beside a steep edge they take in its tail.", "The rest of the states lies in shells that aren't named, such as most elements' outer s, or in no orbital, as between the atoms. Most metals' empty p shells aren't projected on, so their neighbours' counts and shares take in part of that weight.", "The empty d shell of Sr is projected on for the shares, and not for the counts.", "The d shell of Sr is wide enough to take in part of the neighbours' states, so its weight at the Fermi level can be too high."], "caution": "The crystal's structure or ground state is in some doubt; see the notes after the results.", "structure": {"cell": {"a": 4.274, "c": 15.474}, "sites": [["Sr", "4f", "1/3", "2/3", 0.6214], ["Cu", "2b", 0, 0, 0.25], ["Cu", "2c", "1/3", "2/3", 0.25]], "relaxed_in": "r²SCAN+rVV10", "starting_structure": "a calculated one from the Materials Project"}, "values": {"filled_shells": {"Cu 3d": {"electrons_per_atom": 9.9, "centre_eV": -3.05, "lower_mark_eV": -3.7, "upper_mark_eV": -2.3}}, "states_at_the_fermi_level_per_eV_per_atom": 0.5, "mean_states_per_eV_per_atom_in_ranges_from_the_fermi_level": {"−1.5 to 0 eV": 0.46, "−0.3 to 0 eV": 0.45, "0 to 0.3 eV": 0.66, "0 to 1.5 eV": 0.9}, "shares_at_the_fermi_level_percent": {"Sr 4d": 56, "Cu 3d": 6, "the rest": 38}, "states_at_the_fermi_level_per_eV_per_atom_of_its_element": {"Sr 4d": 0.56, "Cu 3d": 0.055}}, "ground_state": {"method": "r²SCAN+rVV10", "program": "our DFT code", "energy_above_hull_meV_per_atom": 0, "magnetic_order": "none"}, "notes_on_the_results": {"notes": ["Within 1.5 eV of the Fermi level the density of states, per eV and atom and averaged over about 0.1 eV, is highest (1.55) at +1.10 eV. Within 1.5 eV of the Fermi level it is lowest (0.24) at −1.00 eV.", "The remaining notes are on the crystal's structure and ground state.", "Only estimates put some other structures of this formula higher, so one may still be lower. They rest on stored DFT results in our DFT code's r²SCAN, shifted by a fit to the scale of our DFT code's r²SCAN+rVV10. Only the shift depends on structures that a learned potential relaxed."]}, "run_times": {"this_property": ["Our DFT code, r²SCAN+rVV10 single point with density of states, 2 runs (8 atoms, 300 k-points, 1,620-point k-mesh for the density of states): 20 to 30 s each on 16 vCPUs (Intel Xeon).", "Of these, the runs added for the analysis of the shells used 8.0 vCPU-minutes.", "Of these, the runs added for the analysis of the Fermi level used 5.3 vCPU-minutes."]}}